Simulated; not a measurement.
{"subject": "A step of wet etching: the Si–Si bond of SiH(OSiH₃)₂–SiH₃, attacked in water by H₂O₂ with HF, as an oxidant, with 3 further water molecules", "context": "The cluster is a free molecule that stands for one site of silicon's native oxide, with no lattice to hold it. The etchant is met in mixtures of HF and H₂O₂. Clusters and etchants are crossed systematically, so this needn't be a workable etch, and one step's rate isn't a film's etch rate.", "cluster_smiles": "[SiH3]O[SiH:1](O[SiH3])[SiH3:2]", "etchant_smiles": "[OH:3][OH:4].F", "numbered_atoms": "1 is the centre, 2 leaves it, and 3 or an atom like it attacks, and parts from 4. Protons on N, O, S and halogens are free to move, so the names are of the starting forms.", "total_charge": 0, "method": {"search": "A learned potential (OrbMol-v2), with a correction for the solvent that we fitted to DFT, searched at random for the complexes, intermediates and saddles, with protons passing directly or by way of the other molecules. It kept only paths on which the named etchant breaks the named bond, though a water may bind the centre too, and which leave the cluster's other bonds whole. So an attack by another of the molecules, on another bond or on a capping group may be faster. Most of that search ran on a quicker network that we taught to copy the potential, which then refined the lowest. All structures are closed shells, so no path by way of radicals, or of the solid's own electrons and holes, was searched.", "structures_and_vibrations": "B3LYP-D4 in PySCF, in a C-PCM continuum of water with SMD's radii (but at least 2 Å for metals), then converged the lowest candidates, followed each saddle downhill to both its ends by relaxations in short steps, and gave the vibrations, by differences of its forces. Its basis is def2-SVP on H to F, and def2-TZVP on heavier atoms without the main groups' f functions, with diffuse functions on N, chalcogens and halogens. Every structure, vibration and energy here is from DFT or beyond. ", "energies": "Final energies are single points by PySCF, in the def2-TZVPD basis with density fitting, in SMD's continuum of water at 25 °C, with SMD18's radii for Br and I and at least 2 Å for each metal. Elements past Kr have def2's scalar-relativistic core potentials, and there is no other relativity, no spin–orbit coupling and no counterpoise correction. The second continuum is C-PCM, with 1.2 times the van der Waals radii (1.32 Å for H, and at least 2.4 Å for metals) and no surface tensions. The values in a vacuum are on the same structures. There most ions with two or more negative charges don't bind their last electrons, which only the basis holds in. CCSD(T) is a composite estimate of its basis limit in a vacuum, with ωB97M-V's solvation energy added: Hartree–Fock in quadruple zeta, MP2's correlation extrapolated from triple and quadruple zeta (both by PySCF), and Psi4's DLPNO-CCSD(T) less its local MP2 in triple zeta, with its normal cut-offs, but for a tight one on pairs and looser ones on triples. The bases are jun-cc-pV(n+d)Z for H, B to F and Al to Cl, cc-pwCVnZ for the d block, and aug-cc-pwCVnZ less its highest diffuse shell for the heavier p block, with core potentials from Cu on. The d block's outer cores and the heavier p block's d shells are correlated, and other cores are frozen. On 14 small reactions of ours, the local approximation was 0.014 eV (0.6% of their mean size) from canonical CCSD(T) on average, and at most 0.04 eV (3%), and bound every complex a little too weakly.", "charges_and_bond_orders": "Charges, Wiberg's bond orders (both in intrinsic atomic orbitals) and frontier levels are ωB97M-V's in SMD. Atoms are numbered by their lines in that point's own structure, and angles are in degrees.", "free_energies": "A free energy adds to each method's energy the zero-point and thermal terms of a rigid rotor and harmonic oscillator, with Grimme's free-rotor entropy for soft modes, at 1 mol/L. Each state is the lowest arrangement that was found for it, with no symmetry number or entropy of conformers, so values are for one bond. Changes of conformer and of hydrogen bonds, the moves of protons away from an intermediate's centre or within the reactants' and products' complexes, and a metal's uptake of water are all taken to be fast.", "barriers_and_rates": "The barrier is the largest rise in free energy along the path, from the separate reactants, their complex, or any intermediate that is reached before that rise's top. B3LYP-D4, with estimated thermal terms, judges which minima off the path are so reached. But where such a minimum seemed deep enough to raise the barrier, and its way in lay within about 30 kJ/mol of that top, ωB97M-V at 25 °C settles it for all methods. Every method's barrier is along the path that is lowest by ωB97M-V, which needn't be its own lowest. Rates are Eyring's, with no tunnelling or recrossing. The continuum is that of pure water at 25 °C at every temperature, which is a rough stand-in for a hot or concentrated bath, and its own entropy is counted in the energy. Bringing molecules together costs a gas's entropy here, so a barrier from the separate reactants probably grows too fast with temperature, by roughly 15 kJ/mol in 100 K, and these rates give no reliable activation energy."}, "known_errors": "These calculations missed their check against measurements, in every method. On 31 measured rates of molecules in water, ωB97M-V's barriers are 13 kJ/mol (17%) off on average, which is over a hundredfold in rate. It orders 49 of 53 clearly different pairs of molecules' rates rightly, but its differences are about as far off as the measured ones are large. Against 19 etch rates of Si, Ge and their compounds, each taken as one site's barrier, it's 27 kJ/mol (30%) off, and orders only 16 of 21 clear pairs rightly, so it doesn't predict selectivities. Its 22 activation energies are 30 kJ/mol (51%) too low on average. No molecule tested an oxidation, fluoride's attack on Si, or any bond of Si or Ge but Si–O, and nothing tested HfO₂, ZrO₂, a low-k film or any III–V compound but AlN. For Si–Si and Si–H bonds, ωB97M-V's barriers are 4 kJ/mol (5%) off on average against five etch rates of silicon, in baths with no oxidant. In our oxidations by peroxides, ωB97M-V is on average 14 kJ/mol (about 12% of the barrier) above CCSD(T) at 100 highest saddles whose O–O is over 1.7 Å, by up to 49, but on average level with it at 292 shorter ones. So a barrier with a long O–O is probably too high, and its choice between two mechanisms with unlike O–O lengths is unreliable. The products' complex is the lowest oxidised form that was found, which may lie further steps beyond the last saddle. In our own tests, three new searches in place of the one, with an earlier and less thorough way of following them up, moved 102 barriers by 4 kJ/mol (6%) on average, 13 of them by over 10, and by at most 26. Converging and vibrating the structures again in a triple-zeta basis on every atom moved 21 smaller cases' barriers by 1.2 kJ/mol (1.4%) on average, and by at most 4. The forces leave out the grid's response. Adding it, on a finer grid, moved 34 structures' free energies by 0.3 kJ/mol on average (0.4% of a typical barrier), and by at most 3.", "separate_reactants": {"about": "The zero of every level is the cluster alone at 1 mol/L, and the etchant together with its waters at 1 mol/L, each in the continuum. That leaves out the coming together of HF and H₂O₂ from a dilute bath, whose free energy is +10 kJ/mol by ωB97M-V at 1 mol/L, from three waters round each.", "cluster": {"centre": "Si3", "centre's_charge": 1.24, "centre's_neighbours": [{"atoms": "Si3–Si4", "group": "SiH₃, which leaves", "length_ang": 2.351, "bond_order": 0.93, "charge": 0.31}, {"atoms": "Si3–O2", "group": "O(Si)", "length_ang": 1.641, "bond_order": 0.73, "charge": -1.01, "hydrogen_bonds_accepted": 0, "angle_from_the_leaving_atom": 110}, {"atoms": "Si3–O5", "group": "O(Si)", "length_ang": 1.641, "bond_order": 0.73, "charge": -1.01, "hydrogen_bonds_accepted": 0, "angle_from_the_leaving_atom": 110}, {"atoms": "Si3–H10", "group": "H", "length_ang": 1.479, "bond_order": 0.88, "charge": -0.18, "angle_from_the_leaving_atom": 114}], "highest_filled_eV": -9.711, "lowest_empty_eV": 0.897}, "etchant_with_its_waters": {"molecules": "H₂O₂ + HF + 3 H₂O", "highest_filled_eV": -10.851}}, "mechanism": "oxidation in one step", "lowest_path_found": [{"point": "the reactants' complex", "molecules": "Si₄H₁₀O₂ + H₂O₂ + HF + 3 H₂O", "free_energy_at_25_C_kJ_per_mol": {"ωB97M-V": 35.1, "PBE0-D3(BJ)": 33.1, "r²SCAN-D4": 34.1, "LC-ωPBE-D3(BJ)": 33.3, "ωB97M-V in C-PCM": 39.0}, "energy_without_thermal_terms_by_ωB97M-V_kJ_per_mol": -22.8, "centre": "Si3", "centre's_charge": 1.2, "centre's_neighbours": [{"atoms": "Si3–Si6", "group": "SiH₃, which leaves", "length_ang": 2.35, "bond_order": 0.93, "charge": 0.33}, {"atoms": "Si3–O2", "group": "O(Si)", "length_ang": 1.653, "bond_order": 0.71, "charge": -1.0, "hydrogen_bonds_accepted": 1, "angle_from_the_leaving_atom": 110}, {"atoms": "Si3–O4", "group": "O(Si)", "length_ang": 1.651, "bond_order": 0.72, "charge": -1.0, "hydrogen_bonds_accepted": 1, "angle_from_the_leaving_atom": 111}, {"atoms": "Si3–H16", "group": "H", "length_ang": 1.477, "bond_order": 0.89, "charge": -0.16, "angle_from_the_leaving_atom": 115}]}, {"point": "saddle 1", "what": "Between the two ends of its descents, Si3–O7 forms, Si6–O7 forms, Si3–Si6 breaks, O7–O8 breaks, H23 moves from O7 to O12, H25 moves from F9 to O10, H26 moves from O10 to O8 and H30 moves from O12 to F9.", "unstable_mode_per_cm": "478i", "that_mode_mostly_changes": ["O7–O8", "Si6–O7", "O8–H26"], "free_energy_at_25_C_kJ_per_mol": {"ωB97M-V": 108.5, "PBE0-D3(BJ)": 95.3, "r²SCAN-D4": 57.0, "LC-ωPBE-D3(BJ)": 126.9, "ωB97M-V in C-PCM": 122.7}, "energy_without_thermal_terms_by_ωB97M-V_kJ_per_mol": 48.4, "centre": "Si3", "centre's_charge": 1.33, "centre's_neighbours": [{"atoms": "Si3–Si6", "group": "SiH₃, which leaves", "length_ang": 2.437, "bond_order": 0.71, "charge": 0.29}, {"atoms": "Si3–O2", "group": "O(Si)", "length_ang": 1.666, "bond_order": 0.68, "charge": -1.01, "hydrogen_bonds_accepted": 0, "angle_from_the_leaving_atom": 122}, {"atoms": "Si3–O4", "group": "O(Si)", "length_ang": 1.678, "bond_order": 0.66, "charge": -1.02, "hydrogen_bonds_accepted": 0, "angle_from_the_leaving_atom": 125}, {"atoms": "Si3–O7", "group": "O(O)", "length_ang": 1.773, "bond_order": 0.51, "charge": -0.54, "hydrogen_bonds_accepted": 1, "angle_from_the_leaving_atom": 75}, {"atoms": "Si3–H16", "group": "H", "length_ang": 1.53, "bond_order": 0.72, "charge": -0.27, "angle_from_the_leaving_atom": 85}], "other_changing_bonds": [{"atoms": "Si6–O7", "length_ang": 2.626, "bond_order": 0.14}, {"atoms": "O7–O8", "length_ang": 1.613, "bond_order": 0.81}, {"atoms": "O8–H26", "length_ang": 1.464, "bond_order": 0.22}, {"atoms": "F9–H25", "length_ang": 1.308, "bond_order": 0.28}, {"atoms": "F9–H30", "length_ang": 1.369, "bond_order": 0.24}, {"atoms": "O10–H25", "length_ang": 1.086, "bond_order": 0.55}, {"atoms": "O10–H26", "length_ang": 1.052, "bond_order": 0.61}, {"atoms": "O12–H30", "length_ang": 1.059, "bond_order": 0.59}]}, {"point": "the products' complex", "molecules": "Si₄H₁₀O₃ + HF + 4 H₂O", "free_energy_at_25_C_kJ_per_mol": {"ωB97M-V": -526.9, "PBE0-D3(BJ)": -503.1, "r²SCAN-D4": -519.0, "LC-ωPBE-D3(BJ)": -516.9, "ωB97M-V in C-PCM": -524.7}, "energy_without_thermal_terms_by_ωB97M-V_kJ_per_mol": -590.2, "centre": "Si3", "centre's_charge": 1.69, "centre's_neighbours": [{"atoms": "Si3–Si6", "group": "SiH₃(O), which leaves", "length_ang": 3.195, "bond_order": 0, "charge": 1.04}, {"atoms": "Si3–O2", "group": "O(Si)", "length_ang": 1.634, "bond_order": 0.72, "charge": -1.01, "hydrogen_bonds_accepted": 1}, {"atoms": "Si3–O4", "group": "O(Si)", "length_ang": 1.632, "bond_order": 0.72, "charge": -1.01, "hydrogen_bonds_accepted": 1}, {"atoms": "Si3–O8", "group": "O(Si)", "length_ang": 1.613, "bond_order": 0.75, "charge": -1.01, "hydrogen_bonds_accepted": 0}, {"atoms": "Si3–H16", "group": "H", "length_ang": 1.469, "bond_order": 0.84, "charge": -0.2}]}], "barrier": {"at_25_C_kJ_per_mol": {"ωB97M-V": 108.5, "PBE0-D3(BJ)": 95.3, "r²SCAN-D4": 57.0, "LC-ωPBE-D3(BJ)": 126.9, "ωB97M-V in C-PCM": 122.7}, "range_over_the_methods_kJ_per_mol": 69.9, "that_range_as_percent_of_ωB97M-V's_barrier": 64, "by_ωB97M-V_it_runs": "from the separate reactants to saddle 1", "its_parts_by_ωB97M-V_kJ_per_mol": {"energy_in_a_vacuum": 80.5, "the_continuum": -32.0, "zero_point_energy": 0.4, "thermal_enthalpy": -3.2, "minus_T_times_entropy": 62.9}, "the_same_rise_by_the_structures'_B3LYP-D4_kJ_per_mol": 99.3}, "rates": [{"celsius": 25, "barrier_by_ωB97M-V_kJ_per_mol": 108.5, "log10_of_the_rate_per_second_with_1_mol_per_L_of_etchant_with_its_parts_together": {"ωB97M-V": -6.2, "PBE0-D3(BJ)": -3.9, "r²SCAN-D4": 2.8, "LC-ωPBE-D3(BJ)": -9.4, "ωB97M-V in C-PCM": -8.7}}, {"celsius": 80, "barrier_by_ωB97M-V_kJ_per_mol": 120.2, "log10_of_the_rate_per_second_with_1_mol_per_L_of_etchant_with_its_parts_together": {"ωB97M-V": -4.9, "PBE0-D3(BJ)": -3.0, "r²SCAN-D4": 2.7, "LC-ωPBE-D3(BJ)": -7.6, "ωB97M-V in C-PCM": -7.0}}], "net_reaction": {"about": "That bond's reaction with the neutral reagent, between separate molecules in the continuum with no explicit water, each at 1 mol/L but for water, which is pure. The path's own products may differ from these, as by taking up water. Against eight measured equilibria, ωB97M-V's net reactions are 28 kJ/mol (109%) too favourable for the four in which HF replaces a borate's OH, and 6 (47%) off on average for the rest.", "smiles": "OO + [SiH3]O[SiH]([SiH3])O[SiH3] >> O + [SiH3]O[SiH](O[SiH3])O[SiH3]", "free_energy_at_25_C_kJ_per_mol": {"ωB97M-V": -552.4, "PBE0-D3(BJ)": -525.6, "r²SCAN-D4": -540.8, "LC-ωPBE-D3(BJ)": -540.3, "CCSD(T)": -562.0, "ωB97M-V in C-PCM": -553.8}, "energy_without_thermal_terms_by_ωB97M-V_kJ_per_mol": -570.7}, "other_saddles_or_held_points": {"about": "These are the structures' own B3LYP-D4 energies, with no thermal terms, above the reactants' complex. None is on the paths above.", "list": [{"between": ["the reactants' complex", "an adduct"], "is_a_saddle": true, "energy_kJ_per_mol": 25.0, "changing_bonds_ang": ["Si–F 2.17", "F–H 1.29", "O–H 1.09"]}, {"between": ["the products' complex", "an adduct"], "is_a_saddle": true, "energy_kJ_per_mol": 95.0, "changing_bonds_ang": ["Si–Si 2.50", "Si–O 1.92", "Si–O 2.72", "O–O 1.64", "O–H 1.51", "O–H 1.03", "O–H 1.04", "O–H 1.55"]}, {"between": ["an intermediate with the bond broken and a new group on the centre", "an adduct"], "is_a_saddle": true, "energy_kJ_per_mol": 101.7, "changing_bonds_ang": ["Si–Si 3.29"]}]}, "starts_in_the_search": 7611, "series": ["SiH–SiH₃, with SiH₃ or OSiH₃ on the centre, in which what changes is the number of OSiH₃ groups on the centre", "SiH(OSiH₃)₂–SiH₃ with each etchant"], "structures_ang": {"the separate cluster": ["Si -0.130 -2.521 0.706", "O -0.187 -1.541 -0.617", "Si -0.222 -0.019 -1.230", "Si -2.047 1.151 -0.322", "O 1.175 0.759 -0.861", "Si 2.127 1.476 0.278", "H 1.213 -2.439 1.330", "H -1.158 -2.097 1.688", "H -0.397 -3.907 0.261", "H -0.267 -0.149 -2.703", "H -3.322 0.463 -0.657", "H -2.097 2.537 -0.858", "H -1.918 1.218 1.158", "H 3.106 2.340 -0.419", "H 1.288 2.294 1.187", "H 2.836 0.436 1.060"], "the reactants' complex": ["Si -1.280 1.633 1.713", "O -1.464 0.699 0.347", "Si -0.940 0.624 -1.220", "O 0.711 0.586 -1.240", "Si 2.033 1.594 -1.296", "Si -1.746 2.482 -2.411", "O -0.253 -2.766 1.617", "O 0.072 -3.613 0.497", "F 3.480 -1.189 0.821", "O 1.416 -0.653 1.958", "O 1.671 -2.154 -1.089", "O -2.669 -1.796 1.046", "H -2.380 2.624 1.756", "H 0.023 2.333 1.662", "H -1.357 0.737 2.885", "H -1.399 -0.683 -1.735", "H 3.103 0.885 -2.029", "H 2.469 1.912 0.080", "H 1.649 2.837 -2.006", "H -1.389 3.731 -1.689", "H -1.162 2.523 -3.777", "H -3.226 2.391 -2.514", "H 0.643 -3.027 -0.080", "H 2.634 -0.951 1.338", "H -1.173 -2.438 1.393", "H 0.795 -1.420 1.831", "H 1.510 -0.544 2.916", "H 1.277 -1.276 -1.253", "H 2.450 -1.951 -0.534", "H -2.412 -0.906 0.733", "H -3.085 -2.222 0.280"], "saddle 1": ["Si 2.026 2.386 -1.448", "O 0.788 1.483 -2.031", "Si -0.166 0.160 -1.689", "O -1.616 0.592 -0.965", "Si -3.101 0.976 -1.554", "Si 0.622 -2.123 -2.012", "O 0.611 -0.267 -0.154", "O 0.694 0.912 0.944", "F 1.209 -2.206 3.122", "O 2.303 -0.156 2.556", "O -1.775 0.346 2.293", "O -0.577 -1.861 1.520", "H 3.029 1.562 -0.730", "H 2.693 3.022 -2.613", "H 1.533 3.461 -0.553", "H -0.721 0.018 -3.108", "H -3.963 1.315 -0.396", "H -3.032 2.142 -2.471", "H -3.701 -0.169 -2.286", "H -0.563 -2.893 -2.496", "H 1.560 -2.013 -3.169", "H 1.298 -2.968 -0.986", "H -0.096 -1.361 0.776", "H -0.205 0.870 1.346", "H 1.853 -1.104 2.833", "H 1.648 0.316 1.882", "H 3.135 -0.334 2.085", "H -1.852 0.543 3.240", "H -2.641 0.563 1.911", "H 0.169 -2.070 2.242", "H -1.164 -1.145 1.913"], "the products' complex": ["Si 1.969 -1.021 -2.570", "O 1.637 -0.261 -1.132", "Si 1.234 1.183 -0.483", "O 1.197 0.995 1.138", "Si 2.136 0.544 2.432", "Si -1.399 2.407 -1.817", "O -1.596 0.834 2.083", "O -0.250 1.608 -0.951", "F -3.174 0.123 -0.058", "O -1.943 -1.564 -1.246", "O 0.062 -2.366 0.302", "O -0.963 -1.755 2.751", "H 0.708 -1.198 -3.327", "H 2.920 -0.199 -3.356", "H 2.563 -2.335 -2.246", "H 2.222 2.200 -0.866", "H 1.323 0.740 3.650", "H 3.349 1.393 2.476", "H 2.521 -0.879 2.288", "H -2.098 1.445 -2.698", "H -2.354 3.041 -0.882", "H -0.745 3.450 -2.644", "H -0.733 1.071 1.699", "H -1.211 -0.806 2.614", "H -2.171 0.656 1.309", "H -2.642 -0.591 -0.578", "H -1.553 -1.195 -2.054", "H 0.768 -1.729 0.102", "H -1.171 -1.874 -0.682", "H -0.231 -2.155 1.226", "H -0.373 -1.759 3.520"]}, "run_times": ["search by a learned potential (OrbMol-v2) plus a model of solvation (31 atoms): 922 s on 32 vCPUs (AMD EPYC).", "convergence of saddles, with the descents to their ends, by B3LYP-D4 in C-PCM water, in PySCF, 5 runs (31 atoms): 955 to 2,690 s each on 16 vCPUs (AMD EPYC, Intel Xeon).", "relaxation of the lowest candidates by B3LYP-D4 in C-PCM water, in PySCF, 2 runs (31 atoms): 501 to 564 s each on 16 vCPUs (AMD EPYC, Intel Xeon).", "vibrations by B3LYP-D4 in C-PCM water, in PySCF, 3 runs (31 atoms): 868 to 1,022 s each on 32 vCPUs (AMD EPYC, Intel Xeon).", "def2-TZVPD single points in PySCF, in four functionals in SMD water, and in ωB97M-V also in C-PCM and a vacuum, 4 runs (31 atoms): 715 to 928 s each on 8 vCPUs (AMD EPYC, Intel Xeon).", "search by a learned potential (OrbMol-v2) plus a model of solvation, 3 runs (15 to 17 atoms): 148 to 381 s each on 16 vCPUs (AMD EPYC).", "relaxation of the lowest candidates by B3LYP-D4 in C-PCM water, in PySCF, 4 runs (3 to 16 atoms): 17 to 212 s each on 4 vCPUs (AMD EPYC).", "vibrations by B3LYP-D4 in C-PCM water, in PySCF, 2 runs (16 to 17 atoms): 169 to 191 s each on 16 vCPUs (AMD EPYC).", "vibrations by B3LYP-D4 in C-PCM water, in PySCF, 3 runs (3 to 15 atoms): 7 to 336 s each on 4 vCPUs (AMD EPYC).", "search by a learned potential (OrbMol-v2) plus a model of solvation, 2 runs (3 to 4 atoms): 10 to 60 s each on 4 vCPUs (AMD EPYC).", "relaxation of the lowest candidates by B3LYP-D4 in C-PCM water, in PySCF (17 atoms): 175 s on 8 vCPUs (AMD EPYC).", "def2-TZVPD single points in PySCF, in four functionals in SMD water, and in ωB97M-V also in C-PCM and a vacuum, 5 runs (3 to 17 atoms): 18 to 277 s each on 4 vCPUs (AMD EPYC)."]}